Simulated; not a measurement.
{"formula": "Ca7H12I2", "space_group": "P-6", "property": "electric field gradients and quadrupole couplings", "method": {"name": "r²SCAN", "program": "dft", "known_error": "In our tests on 74 crystals, 83 quadrupole couplings of various elements lay typically 10% from the measured ones, and within 25% four times in five, though small ones can be far off."}, "notes": ["The gradients are for atoms at rest. Vzz is the tensor's principal value of largest size. A coupling is the size of eQVzz/h, for the isotope's tabulated quadrupole moment Q (Stone, IAEA, INDC(NDS)-0833, 2021). A site's number counts its element's sites in the structure's order.", "Spin–orbit coupling is left out, which can move the gradients at and beside I. In our tests it moved some heavy elements' by next to nothing, and Bi's in Bi₂Se₃ by over half.", "Our tests had no ²H.", "The remaining notes are on the crystal's structure and ground state.", "The gap in r²SCAN is typically 20 to 30% too narrow, by our tests."], "caution": "Some of these results are doubtful; see the notes after them.", "values": {"sites": {"Ca1": {"Vzz_1e21_V_per_m2": 1.6, "asymmetry": 0.0, "isotope": "43Ca", "quadrupole_coupling_size_MHz": 1.58, "highest_NQR_line_MHz": 0.338}, "Ca2": {"Vzz_1e21_V_per_m2": 1.28, "asymmetry": 0.24, "isotope": "43Ca", "quadrupole_coupling_size_MHz": 1.26, "highest_NQR_line_MHz": 0.269}, "Ca3": {"Vzz_1e21_V_per_m2": -1.36, "asymmetry": 0.58, "isotope": "43Ca", "quadrupole_coupling_size_MHz": 1.34, "highest_NQR_line_MHz": 0.277}, "H1": {"Vzz_1e21_V_per_m2": -0.079, "asymmetry": 0.16, "isotope": "2H", "quadrupole_coupling_size_MHz": 0.0055, "highest_NQR_line_MHz": 0.0043}, "H2": {"Vzz_1e21_V_per_m2": 0.054, "asymmetry": 0.54, "isotope": "2H", "quadrupole_coupling_size_MHz": 0.0037, "highest_NQR_line_MHz": 0.0033}, "H3": {"Vzz_1e21_V_per_m2": 0.148, "asymmetry": 0.45, "isotope": "2H", "quadrupole_coupling_size_MHz": 0.01, "highest_NQR_line_MHz": 0.009}, "H4": {"Vzz_1e21_V_per_m2": -0.042, "asymmetry": 1.0, "isotope": "2H", "quadrupole_coupling_size_MHz": 0.0029, "highest_NQR_line_MHz": 0.0029}, "I1": {"Vzz_1e21_V_per_m2": -5.67, "asymmetry": 0.0, "Vzz_axis": "along c", "isotope": "127I", "quadrupole_coupling_size_MHz": 94.3, "highest_NQR_line_MHz": 28.3}, "I2": {"Vzz_1e21_V_per_m2": -2.71, "asymmetry": 0.0, "Vzz_axis": "along c", "isotope": "127I", "quadrupole_coupling_size_MHz": 45.2, "highest_NQR_line_MHz": 13.5}}}, "structure": {"cell": {"a": 9.623, "c": 3.83}, "sites": [["Ca", "1a", 0, 0, 0], ["Ca", "3j", 0.3982, 0.0837, 0], ["Ca", "3k", 0.0947, 0.7171, 0.5], ["H", "3j", 0.1206, 0.2682, 0], ["H", "3j", 0.4178, 0.3598, 0], ["H", "3k", 0.0481, 0.4347, 0.5], ["H", "3k", 0.2079, 0.1056, 0.5], ["I", "1c", "1/3", "2/3", 0], ["I", "1f", "2/3", "1/3", 0.5]], "relaxed_in": "r²SCAN", "starting_structure": "a guess, made by putting other elements into another crystal's structure, and relaxing or resizing it with learned potentials"}, "ground_state": {"method": "r²SCAN", "program": "dft", "energy_above_hull_meV_per_atom": 47, "magnetic_order": "none"}, "notes_on_the_results": {"notes": ["By Löwdin's projections, I1's p orbital along the axis of Vzz holds 1.78 electrons, and the two across it 1.74 each on average; I2's p orbital along the axis of Vzz holds 1.76 electrons, and the two across it 1.75 each on average. These counts move charge from anions to cations, so they compare only between sites with like neighbours, and to about 0.03 electron. In our tests an imbalance of under 0.2 electron followed the gradient poorly.", "Where the asymmetry is near 1, Vzz's sign and axis say little."]}, "run_times": {"this_property": ["r²SCAN single point with electric field gradients (21 atoms, 160 k-points): 29 s on 4 vCPUs (Intel Xeon).", "r²SCAN single point (21 atoms, 160 k-points): 39 s on 4 vCPUs (Intel Xeon).", "Together these used 4.5 vCPU-minutes."]}}